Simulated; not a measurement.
{"formula": "BaGe7N10", "space_group": "Pc", "property": "electric field gradients and quadrupole couplings", "method": {"name": "r²SCAN", "program": "dft", "known_error": "In our tests on 74 crystals, 83 quadrupole couplings of various elements lay typically 10% from the measured ones, and within 25% four times in five, though small ones can be far off."}, "notes": ["The gradients are for atoms at rest. Vzz is the tensor's principal value of largest size. A coupling is the size of eQVzz/h, for the isotope's tabulated quadrupole moment Q (Stone, IAEA, INDC(NDS)-0833, 2021). A site's number counts its element's sites in the structure's order.", "The remaining notes are on the crystal's structure and ground state.", "The gap in r²SCAN is typically 20 to 30% too narrow, by our tests."], "caution": "Some of these results are doubtful; see the notes after them.", "values": {"sites": {"Ba": {"Vzz_1e21_V_per_m2": -8.2, "asymmetry": 0.27, "isotope": "137Ba", "quadrupole_coupling_size_MHz": 46.8, "highest_NQR_line_MHz": 23.7}, "Ge1": {"Vzz_1e21_V_per_m2": -8.18, "asymmetry": 0.3, "isotope": "73Ge", "quadrupole_coupling_size_MHz": 38.8, "highest_NQR_line_MHz": 6.41}, "Ge2": {"Vzz_1e21_V_per_m2": -4.42, "asymmetry": 0.96, "isotope": "73Ge", "quadrupole_coupling_size_MHz": 21.0, "highest_NQR_line_MHz": 3.22}, "Ge3": {"Vzz_1e21_V_per_m2": -9.92, "asymmetry": 0.63, "isotope": "73Ge", "quadrupole_coupling_size_MHz": 47.0, "highest_NQR_line_MHz": 7.57}, "Ge4": {"Vzz_1e21_V_per_m2": -2.69, "asymmetry": 0.53, "isotope": "73Ge", "quadrupole_coupling_size_MHz": 12.8, "highest_NQR_line_MHz": 2.08}, "Ge5": {"Vzz_1e21_V_per_m2": -10.4, "asymmetry": 0.53, "isotope": "73Ge", "quadrupole_coupling_size_MHz": 49.4, "highest_NQR_line_MHz": 8.05}, "Ge6": {"Vzz_1e21_V_per_m2": 2.9, "asymmetry": 0.62, "isotope": "73Ge", "quadrupole_coupling_size_MHz": 13.7, "highest_NQR_line_MHz": 2.22}, "Ge7": {"Vzz_1e21_V_per_m2": -8.88, "asymmetry": 0.45, "isotope": "73Ge", "quadrupole_coupling_size_MHz": 42.1, "highest_NQR_line_MHz": 6.9}, "N1": {"Vzz_1e21_V_per_m2": -7.06, "asymmetry": 0.17, "Vzz_axis": "along b", "isotope": "14N", "quadrupole_coupling_size_MHz": 3.49, "highest_NQR_line_MHz": 2.77}, "N2": {"Vzz_1e21_V_per_m2": 5.78, "asymmetry": 0.79, "Vzz_axis": "at 15° to its shortest bond (to Ge)", "isotope": "14N", "quadrupole_coupling_size_MHz": 2.86, "highest_NQR_line_MHz": 2.71}, "N3": {"Vzz_1e21_V_per_m2": -5.95, "asymmetry": 0.06, "Vzz_axis": "at 77° to its shortest bond (to Ge)", "isotope": "14N", "quadrupole_coupling_size_MHz": 2.94, "highest_NQR_line_MHz": 2.25}, "N4": {"Vzz_1e21_V_per_m2": -5.65, "asymmetry": 0.14, "Vzz_axis": "at 79° to its shortest bond (to Ge)", "isotope": "14N", "quadrupole_coupling_size_MHz": 2.79, "highest_NQR_line_MHz": 2.19}, "N5": {"Vzz_1e21_V_per_m2": -7.21, "asymmetry": 0.07, "Vzz_axis": "at 85° to its shortest bond (to Ge)", "isotope": "14N", "quadrupole_coupling_size_MHz": 3.56, "highest_NQR_line_MHz": 2.73}, "N6": {"Vzz_1e21_V_per_m2": -7.21, "asymmetry": 0.24, "Vzz_axis": "at 85° to its shortest bond (to Ge)", "isotope": "14N", "quadrupole_coupling_size_MHz": 3.56, "highest_NQR_line_MHz": 2.89}, "N7": {"Vzz_1e21_V_per_m2": -4.8, "asymmetry": 0.11, "Vzz_axis": "at 69° to its shortest bond (to Ge)", "isotope": "14N", "quadrupole_coupling_size_MHz": 2.37, "highest_NQR_line_MHz": 1.85}, "N8": {"Vzz_1e21_V_per_m2": -6.73, "asymmetry": 0.07, "Vzz_axis": "at 82° to its shortest bond (to Ge)", "isotope": "14N", "quadrupole_coupling_size_MHz": 3.33, "highest_NQR_line_MHz": 2.55}, "N9": {"Vzz_1e21_V_per_m2": 5.6, "asymmetry": 0.93, "Vzz_axis": "at 23° to its shortest bond (to Ge)", "isotope": "14N", "quadrupole_coupling_size_MHz": 2.77, "highest_NQR_line_MHz": 2.72}, "N10": {"Vzz_1e21_V_per_m2": -6.53, "asymmetry": 0.15, "Vzz_axis": "at 81° to its shortest bond (to Ge)", "isotope": "14N", "quadrupole_coupling_size_MHz": 3.23, "highest_NQR_line_MHz": 2.54}}}, "structure": {"cell": {"a": 7.249, "b": 7.067, "c": 10.167, "beta": 106.08}, "sites": [["Ba", "2a", 0.0003, 0.0757, 0], ["Ge", "2a", 0.1081, 0.3751, 0.3584], ["Ge", "2a", 0.2908, 0.362, 0.6745], ["Ge", "2a", 0.4154, 0.031, 0.3413], ["Ge", "2a", 0.4735, 0.37, 0.9805], ["Ge", "2a", 0.609, 0.0294, 0.6525], ["Ge", "2a", 0.6627, 0.3805, 0.2844], ["Ge", "2a", 0.849, 0.3922, 0.5951], ["N", "2a", 0.07, 0.3876, 0.5349], ["N", "2a", 0.1936, 0.1448, 0.332], ["N", "2a", 0.25, 0.4097, 0.844], ["N", "2a", 0.3866, 0.1245, 0.6882], ["N", "2a", 0.4596, 0.4621, 0.145], ["N", "2a", 0.5186, 0.1159, 0.9954], ["N", "2a", 0.6434, 0.1266, 0.3077], ["N", "2a", 0.6751, 0.498, 0.9444], ["N", "2a", 0.821, 0.158, 0.6555], ["N", "2a", 0.8787, 0.4156, 0.2258]], "relaxed_in": "r²SCAN", "starting_structure": "a calculated one from the Materials Project"}, "ground_state": {"method": "r²SCAN", "program": "dft", "energy_above_hull_meV_per_atom": 29, "magnetic_order": "none"}, "notes_on_the_results": {"notes": ["By Löwdin's projections, N1's p orbital along the axis of Vzz holds 1.70 electrons, and the two across it 1.38 each on average; N5's p orbital along the axis of Vzz holds 1.72 electrons, and the two across it 1.38 each on average; N6's p orbital along the axis of Vzz holds 1.71 electrons, and the two across it 1.38 each on average. These counts move charge from anions to cations, so they compare only between sites with like neighbours, and to about 0.03 electron. In our tests such counts followed large changes of a gradient, but not always those of about 10%.", "Where the asymmetry is near 1, Vzz's sign and axis say little."]}, "run_times": {"this_property": ["r²SCAN single point with electric field gradients (36 atoms, 80 k-points): 31 s on 16 vCPUs (AMD EPYC).", "r²SCAN single point (36 atoms, 80 k-points): 41 s on 16 vCPUs (AMD EPYC).", "Together these used 19 vCPU-minutes."]}}